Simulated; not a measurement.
{"formula": "Mg2ZnS3", "space_group": "Cc", "property": "point defect", "of": {"defect": "N on S's site", "site": ["S", "4a", 0.3795, 0.2439, 0.6211]}, "method": {"name": "r²SCAN supercell at one k-point, searched from several starting structures in PBEsol, corrected for its size, and set against HSE06's band edges", "program": "VASP 6.6.1, with our DFT code for the band edges and the permittivity, and pydefect 0.10.1 for the correction", "known_error": "Twenty-four acceptors' levels were 0.26 eV from measured ones on average, and mostly too deep; formation energies were 0.5 eV off for Schottky and Frenkel pairs, nearly all in halides, and a like calculation of neutral oxygen vacancies was 0.8 eV off."}, "notes": ["Charges from +3 to −1 were calculated, in a supercell of 48 atoms whose images lie 10.4 Å apart. There, at one mean-value k-point, away from Γ, VASP relaxed 21 defect structures with PBEsol, and then, with r²SCAN, the best at each charge that the defect held. A relaxation stops, often at its first step in the second functional, once it is predicted to gain under 4 meV more in the first or 8 meV in the second, and that gain is counted. One that runs out of steps may have up to 50 meV left. The size correction (after Kumagai and Oba) uses a static permittivity of 7.0. Of three sites it is on the one that is lowest at a charge of −1, by 0.01 and 0.12 eV in PBEsol. Its other charges were started only there, and on another site its levels may differ.", "The remaining notes are on the crystal's structure and ground state.", "The gap in r²SCAN is typically 20 to 30% too narrow, by our tests."], "caution": "Some of these results are doubtful; see the notes after them.", "values": {"host_band_gap_eV": 4.1, "stable_charges": [3, 2, 0, -1], "further_charges_may_be_stable": true, "transition_levels": [{"charges": "+3/+2", "above_valence_band_eV": 0.28, "below_conduction_band_eV": 3.81}, {"charges": "+2/0", "above_valence_band_eV": 0.32, "below_conduction_band_eV": 3.78}, {"charges": "0/-1", "above_valence_band_eV": 1.05, "below_conduction_band_eV": 3.04}], "formation_energy_with_fermi_level_at_valence_band_top_eV": {"+3": 1.88, "+2": 2.17, "+1": 2.49, "0": 2.8, "-1": 3.85}, "formation_energy_with_fermi_level_in_mid_gap_eV": 1.81, "growth_for_these_energies": {"favours_the_defect": "most", "chemical_potentials_from_elements_at_0_K_eV": {"N": -1.03, "S": -1.96}, "in_equilibrium_with": ["the phases into which the crystal would decompose, in its place", "N₂ gas at 1000 K and 1 bar", "elemental Zn", "solid ZnS from the Materials Project"]}, "unpaired_electrons": {"+3": 0, "+2": 1, "0": 1, "-1": 0}, "capture_of_a_carrier": {"charge_before": 0, "captures": "electron", "zero_phonon_line_eV": 3.04, "relaxation_energy_eV": 0.66, "mean_phonon_energy_meV": 43, "huang_rhys_factor": 15.5, "classical_barrier_to_nonradiative_capture_eV": 2.15, "emission_peak_if_radiative_eV": 2.38, "emission_width_at_300_K_eV": 0.48}}, "structure": {"cell": {"a": 6.821, "b": 11.833, "c": 6.811, "beta": 109.32}, "sites": [["Mg", "4a", 0, 0.0836, 0], ["Mg", "4a", 0.001, 0.2529, 0.5003], ["Zn", "4a", 0.0017, 0.4187, 0.0016], ["S", "4a", 0.3662, 0.4156, 0.1202], ["S", "4a", 0.3795, 0.2439, 0.6211], ["S", "4a", 0.3816, 0.0777, 0.1346]], "relaxed_in": "r²SCAN", "starting_structure": "a calculated one from the Alexandria database"}, "ground_state": {"method": "r²SCAN", "program": "our DFT code", "energy_above_hull_meV_per_atom": 31, "magnetic_order": "none"}, "notes_on_the_results": {"notes": ["Aligned by the mean electrostatic potential, HSE06's valence-band top lies 0.46 eV below r²SCAN's, and its conduction-band bottom 0.05 eV above r²SCAN's, whose gap is 3.59 eV with the supercell's settings. Unless it is said below, a deep level stays put while those edges move, so its depth changes by that edge's shift.", "The level (+2/0) takes more than one electron at once, but there the charge +1 lies 0.01 eV higher, so near that a negative U isn't shown.", "At a charge of −1, it has 1 Zn at 1.96 Å and 3 Mg at 2.02 Å, where S had 1 Zn at 2.35 Å and 3 Mg at 2.44 Å. At a charge of 0, with one unpaired electron and 71% of the atoms' spin on one N, it has 1 Zn at 1.99 Å and 3 Mg at 2.12 to 2.16 Å, where S had 1 Zn at 2.35 Å and 3 Mg at 2.44 Å. At a charge of +2, with one unpaired electron and 81% of the atoms' spin on one N and one S, it has 1 S at 1.70 Å, 1 Zn at 2.10 Å and 2 Mg at 2.20 to 2.27 Å, where S had 1 Zn at 2.35 Å and 3 Mg at 2.44 Å (of which 1 Mg is now 4.16 Å away), and lies 1.2 Å off the site, and one S atom has moved 1.1 Å towards the defect's site. At a charge of +3, it has 1 S at 1.71 Å, 1 Zn at 2.01 Å and 2 Mg at 2.16 Å, where S had 1 Zn at 2.35 Å and 3 Mg at 2.44 Å (of which 1 Mg is now 3.80 Å away), and lies 0.9 Å off the site, and one S atom has moved 1.9 Å towards the defect's site, and two S have formed a bond of 2.16 Å.", "At a charge of +1 it or the atoms near it can rearrange, but the best such structure that was found misses being stable by 0.01 eV where it comes nearest: it has 1 S at 1.83 Å, 1 Zn at 1.97 Å and 2 Mg at 2.16 Å, where S had 1 Zn at 2.35 Å and 3 Mg at 2.44 Å (of which 1 Mg is now 4.61 Å away), and lies 1.3 Å off the site, and one Mg atom has moved 0.9 Å away from the defect's site.", "These energies put the crystal 31 meV per atom above its competing phases of other formulas, so it is taken as level with them, which narrows the chemical potentials' range or fixes them.", "At a charge of 0 the defect can capture an electron from the conduction-band bottom, which frees 3.04 eV. The atoms then move, by 2.1 amu^½ Å in mass-weighted distance, and give 0.66 eV to phonons, so the emission peaks at 2.38 eV. Of that relaxation, 0.19 eV is the correction for the cell's size, mostly for the ions' polarisation beyond it. The motion and its forces are only those within the cell. By the forces that set off that motion, the phonons' mean energy is 43 meV, and so the Huang–Rhys factor is 16. That makes the band 0.40 eV wide at half its height in the cold, and 0.48 eV at 300 K. The two states' parabolas cross 2.1 eV up, which is the classical barrier to capture without light. Any error in HSE06's gap passes into these energies. Stiff modes rule the phonons' mean energy, so the Huang–Rhys factor is a lower bound. In our tests in GaN, this method's emission peaks were 0.15 to 0.9 eV too low.", "That near the valence-band top, and at so high a charge, (+3/+2) may not lie in the gap at all, given the error of the correction for the cell's size.", "N₂ is taken as no richer than at 1000 K and 1 bar, and all else is at 0 K. With the Fermi level less than 0.24 eV below the conduction-band bottom its energy is below zero, so it would form until it had pushed the Fermi level back.", "The size correction reaches 1.5 eV, so the energy at a charge of +3 is less sure. The level (+3/+2) lies inside r²SCAN's own valence band, and would leave the gap if it moved with that edge to HSE06's. The level (+2/0) lies inside r²SCAN's own valence band, and would leave the gap if it moved with that edge to HSE06's. Only the nearest neighbours are listed, so longer bonds may be left out. HSE06 often makes so wide a gap too narrow, by a few tenths of an eV or, in the widest, by over 2 eV, so levels may lie further from one edge or both than is given, and one just inside the true gap may be missed. The edges' error also passes into the formation energies of charged states, and of those with a shallow or localised carrier."]}, "run_times": {"this_property": ["Our DFT code, r²SCAN single point (12 atoms, 36 k-points): 10 s on 4 vCPUs (Intel Xeon Platinum 8488C).", "Our DFT code, HSE06 single point with band energies (12 atoms, 3×3×3 k-mesh, bands at 2 k-points): 57 s on 16 vCPUs (AMD EPYC).", "Our DFT code, r²SCAN single point with band energies (12 atoms, 80 k-points, bands at 4 k-points): 16 s on 4 vCPUs (Intel Xeon 6975P-C).", "Our DFT code, r²SCAN DFPT Γ-point phonons, permittivity and Born charges with their ground state (12 atoms, 36 k-points, further k-points of its own for the field's response): 44 s on 16 vCPUs (AMD EPYC).", "pydefect, finite-size charge corrections, 24 runs: 2 to 5 s each on 4 vCPUs (AMD EPYC), summing to 81 s.", "Its runs, timed or not, include those on the perfect crystal, and any on an element, but not those behind its hull of competing phases."]}}